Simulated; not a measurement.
{"formula": "BaReH9", "space_group": "Cmcm", "property": "lattice thermal conductivity", "of": {"temperature_K": 600}, "method": {"name": "the phonons' Boltzmann equation with three-phonon, four-phonon and isotope scattering, and wave-like tunnelling between branches, on forces from r²SCAN", "program": "The DFT code, phono3py 4.13 and FourPhonon 1.3, with our own scripts for the force constants", "known_error": "In our tests near 300 K, some in PBEsol, crystals that were too anharmonic for this method or had imaginary modes came out at 0.3 to 4 times the measured value."}, "notes": ["The crystal is taken as perfectly ordered, and any mixing of its elements on one kind of site, as in a solid solution, would usually lower the conductivity, and greatly if their masses differ widely.", "Wavevectors q are in the reciprocal axes of the conventional cell.", "The values leave out spin–orbit coupling.", "The remaining notes are on the crystal's structure and ground state.", "The gap in r²SCAN is typically 20 to 30% too narrow, by our tests.", "With spin–orbit coupling a gap in r²SCAN is usually too narrow, so it needn't be nearer the real one than the gap without."], "caution": "Some of these results are doubtful; see the notes after them.", "structure": {"cell": {"a": 5.287, "b": 9.145, "c": 9.363}, "sites": [["Ba", "4a", 0, 0, 0], ["Re", "4c", 0, 0.3334, 0.25], ["H", "4c", 0, 0.1527, 0.25], ["H", "8f", 0, 0.4234, 0.0946], ["H", "8g", 0.225, 0.4652, 0.25], ["H", "16h", 0.2281, 0.2656, 0.1411]], "relaxed_in": "r²SCAN", "starting_structure": "a calculated one from the Open Quantum Materials Database"}, "values": {"conductivity_W_per_m_K": null}, "ground_state": {"method": "r²SCAN", "program": "dft", "energy_above_hull_meV_per_atom": 0, "magnetic_order": "none"}, "notes_on_the_results": {"notes": ["The conductivity isn't settled, since at 600 K the calculated widths of its phonons are on average 25.7% of their frequencies, counting none as over 100%, and we trust this perturbation theory only up to 8%. Without four-phonon scattering, whose calculated rates are unsure once they are so high, the mean width would be 9.1%. The fitted force constants give no imaginary phonon.", "The solution itself came to 1.88 W/(m K), as a mean over directions. That and the figures below may be far off, and count as no values. In our tests, crystals that were too anharmonic mostly came out at 0.4 to 0.9 times their measured conductivities, but CuI at 4 times. The force constants were fitted to the forces in 64 randomly displaced supercells, with Born charges found by perturbation theory with r²SCAN.", "By direction, the solution came to 1.87 W/(m K) along a, 1.83 along b and 1.93 along c.", "The heat capacity is 2.60 MJ/(m³ K). In displacements as large as classical thermal motion's, the cubic forces are 22% of the harmonic ones. The strongest bonds set that figure, which says little of a loosely held atom. Over all the modes, most of which carry little heat, the phonons' widths are on average 25.7% of their frequencies, and would be 9.1% without four-phonon scattering. Four-phonon collisions make 30% of the scattering of those that carry the heat.", "Half of the heat is carried by phonons below 47 cm⁻¹, and nine tenths below 77, in a spectrum that reaches 2134 and whose widest gap runs from 1091 to 1879. Half is carried by free paths of over 8.7 nm, in modes that hold 1.4% of the heat capacity. Half is carried by phonons that are faster than 1.7 km/s, and half by those that live longer than 5.4 ps. These medians follow whichever modes still carry the heat, so more scattering can raise them.", "By frequency, 9% of the heat is carried below 20 cm⁻¹, and from there, in steps of 10 cm⁻¹, the shares are 15, 15, 15, 22, 11, 4, 2 and 2%, with 5% above 100. By branch, counted from the lowest at each wavevector, the first 6 carry 21, 20, 22, 10, 12 and 2%, and the other 60 together 12%.", "These are the 8 modes with the largest shares of the heat on this mesh of 350 wavevectors, each with its number of equivalent wavevectors, its frequency, speed and lifetime, and their joint share: branch 3 at q = (0, 0, 1/5), ×2, 26 cm⁻¹, 3.6 km/s, 14 ps, 3.1%; branch 3 at q = (0, 1/5, 0), ×2, 23 cm⁻¹, 3.1 km/s, 14 ps, 2.6%; branch 2 at q = (1/7, 1/5, 1/5), ×8, 26 cm⁻¹, 1.9 km/s, 10.0 ps, 2.2%; branch 3 at q = (0, 1/5, 1/5), ×4, 36 cm⁻¹, 3.3 km/s, 5.6 ps, 2.0%; branch 5 at q = (0, 0, 2/5), ×2, 51 cm⁻¹, 3.4 km/s, 12 ps, 2.0%; branch 2 at q = (1/7, 0, 1/5), ×4, 22 cm⁻¹, 1.9 km/s, 14 ps, 1.8%; branch 5 at q = (1/7, 1/5, 2/5), ×8, 60 cm⁻¹, 2.6 km/s, 4.5 ps, 1.7%; branch 1 at q = (0, 1/5, 0), ×2, 12 cm⁻¹, 1.6 km/s, 36 ps, 1.6%. The modes nearest Γ also stand for the longer waves that the mesh misses, so their shares, and those of the lowest frequencies, depend on the mesh. The four-phonon rates are sampled at random, so the lifetime and share of a mode that is scattered mostly that way can be far off.", "It would be 39% higher without four-phonon scattering, the same with one isotope of each element, and the same by relaxation times. Tunnelling between modes gives 50% of it, or 0.94 W/(m K), which is left out of the shares of the heat above. Our own correction for the longest sound waves, which phono3py's mesh samples poorly, gives 5% of the conductivity. In grains of 100 nm, whose walls scatter every phonon, it is 1.76 W/(m K), or 94% as much. That includes 0.94 W/(m K) of tunnelling, which was calculated again with the walls' scattering added to the modes' widths. Of the heat in those grains, tunnelling aside, half is carried below 49 cm⁻¹ and nine tenths below 80, and the lowest three branches carry 62%. With tunnelling, the conductivity within such a grain is 1.76 W/(m K) along a, 1.71 along b and 1.81 along c. Tunnelling isn't calculated again for the mean values without four-phonon scattering and with one isotope of each element, but is held at 0.94 W/(m K).", "By the fitted force constants, the lowest optical mode at Γ is 57 cm⁻¹, moving the atoms mostly along b, with 100% of its kinetic energy on Ba; and the lowest mode of the waves that double the cell, at q = (0, 0, 1/2), is 34 cm⁻¹, moving the atoms mostly along b, with 53% of its kinetic energy on Re and 45% on Ba. Under 40 cm⁻¹ the fit can be off by tens of cm⁻¹, and can hide a weak instability. A mode can be low because its atoms are heavy, so these shares needn't show which atom is held most loosely.", "At 600 K its phonons are strongly damped. Heat then also shifts their frequencies, which is left out, and can change the value by a third or more. The widths and the four-phonon share may be too high, and the conductivity too low, since the crystal has stiff bonds, with phonons up to 2134 cm⁻¹, and where such bonds swing, as in a molecular ion, this method can overstate four-phonon scattering. Hydrogen's zero-point motion is large, and its effect on the force constants is left out. In our test, r²SCAN gave LiH 1.5 times its measured conductivity, and NaH 3 times a pressed pellet's.", "A separate calculation of its harmonic spectrum, by frozen waves, found no imaginary mode at its own wavevectors."]}, "run_times": {"this_property": ["Drawing of randomly displaced supercells: 3 s on 4 vCPUs (Intel Xeon).", "r²SCAN single point, 68 runs: from 5 s (88 atoms, 2×2×2 k-mesh) to 18 s (110 atoms, 18 k-points) on 16 vCPUs (AMD EPYC), summing to 10 min.", "r²SCAN DFPT permittivity and Born charges with their ground state (22 atoms, 48 k-points, further k-points of its own for the field's response): 8 s on 16 vCPUs (AMD EPYC).", "phono3py and FourPhonon, phonon Boltzmann transport with three-phonon scattering and randomly sampled four-phonon processes, after a fit of force constants to given forces (22 atoms, 350 three-phonon q-points): 3.3 min on 16 vCPUs (AMD EPYC).", "Together these used 3.7 vCPU-hours."]}}